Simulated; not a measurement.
{"formula": "Nb2O2(SO4)3", "space_group": "Pna2_1", "property": "point defect", "of": {"defect": "F on O's site", "site": ["O", "4a", 0.1234, 0.6497, 0.2348]}, "method": {"name": "r²SCAN supercell at one k-point, searched from several starting structures in PBEsol, corrected for its size, and set against HSE06's band edges", "program": "VASP 6.6.1, with our DFT code for the band edges and the permittivity, our DFT code for the search for higher spins, and pydefect 0.10.1 for the correction"}, "notes": ["The remaining notes are on the crystal's structure and ground state.", "In a wide-gap oxide of Ti, V, Nb, Ta, Mo or W, the gap in r²SCAN is typically 0 to 15% below the measured edge of absorption, by our tests."], "caution": "Some of these results are doubtful; see the notes after them.", "values": {"host_band_gap_eV": 4.75, "stable_charges": null, "transition_levels": [{"charges": "+1/0", "above_valence_band_eV": 3.44, "below_conduction_band_eV": 1.31}], "formation_energy_with_fermi_level_at_valence_band_top_eV": {"+1": -2.67, "0": 0.77}, "formation_energy_with_fermi_level_in_mid_gap_eV": -0.3, "growth_for_these_energies": {"favours_the_defect": "most", "chemical_potentials_from_elements_at_0_K_eV": {"F": -2.63, "O": -1.56}, "in_equilibrium_with": ["elemental S", "solid SO₂ from the Materials Project", "solid NbF₅ from the Materials Project"]}, "unpaired_electrons": {"+1": 0, "0": 1}, "capture_of_a_carrier": {"charge_before": 0, "captures": "hole", "zero_phonon_line_eV": 3.44, "relaxation_energy_eV": null, "mean_phonon_energy_meV": null, "huang_rhys_factor": null, "classical_barrier_to_nonradiative_capture_eV": null, "emission_peak_if_radiative_eV": null, "emission_width_at_300_K_eV": null}}, "structure": {"cell": {"a": 9.964, "b": 11.889, "c": 8.686}, "sites": [["Nb", "4a", 0.0646, 0.1242, 0], ["Nb", "4a", 0.1193, 0.6205, 0.0459], ["S", "4a", 0.0542, 0.1392, 0.4323], ["S", "4a", 0.1675, 0.496, 0.6546], ["S", "4a", 0.2413, 0.3562, 0.1101], ["O", "4a", 0.0074, 0.0389, 0.5185], ["O", "4a", 0.0386, 0.7667, 0.9661], ["O", "4a", 0.0533, 0.4615, 0.5463], ["O", "4a", 0.0581, 0.1161, 0.2694], ["O", "4a", 0.0691, 0.1312, 0.8069], ["O", "4a", 0.1141, 0.5739, 0.7689], ["O", "4a", 0.1234, 0.6497, 0.2348], ["O", "4a", 0.1282, 0.8218, 0.5386], ["O", "4a", 0.137, 0.281, 0.0421], ["O", "4a", 0.1869, 0.1733, 0.4917], ["O", "4a", 0.2121, 0.4693, 0.0445], ["O", "4a", 0.2368, 0.3996, 0.7109], ["O", "4a", 0.2425, 0.3546, 0.2736], ["O", "4a", 0.2459, 0.0627, 0.0427]], "relaxed_in": "r²SCAN", "starting_structure": "a measured one from the Crystallography Open Database"}, "ground_state": {"method": "r²SCAN", "program": "our DFT code", "energy_above_hull_meV_per_atom": 0, "magnetic_order": "none"}, "notes_on_the_results": {"notes": ["Charges from +1 to −1 were calculated, in a supercell of 76 atoms whose images lie 8.7 Å apart. There, at one mean-value k-point, away from Γ, VASP relaxed twelve defect structures with PBEsol, and then, with r²SCAN, the best at each charge that the defect held. A relaxation stops, often at its first step in the second functional, once it is predicted to gain under 4 meV more in the first or 8 meV in the second, and that gain is counted. One that runs out of steps may have up to 50 meV left. The size correction (after Kumagai and Oba) uses a static permittivity of 5.2 to 10.8 by axis. Of three sites it is on the one that is lowest at a charge of +1, by 1.54 and 1.55 eV in PBEsol. Its other charges were started only there, and on another site its levels may differ. Of the 14 sites that O has, only three were calculated.", "Aligned by the mean electrostatic potential, HSE06's valence-band top lies 0.79 eV below r²SCAN's, and its conduction-band bottom 0.45 eV above r²SCAN's, whose gap is 3.50 eV with the supercell's settings. Unless it is said below, a deep level stays put while those edges move, so its depth changes by that edge's shift.", "At a charge of −1 the electron has a wide orbital made of the band's own states, so that electron's energy is counted from the conduction-band bottom, and moves with it from r²SCAN to HSE06.", "At a charge of +1, it has 1 Nb at 1.87 Å, where O had 1 Nb at 1.68 Å. At a charge of 0, with one unpaired electron and 86% of the atoms' spin on one Nb, it has 1 Nb at 1.86 Å, where O had 1 Nb at 1.68 Å. At a charge of −1, with two unpaired electrons and 85% of the atoms' spin on three Nb, it has 1 Nb at 1.87 Å, where O had 1 Nb at 1.68 Å.", "Where a closed shell's last filled and first empty orbitals lay close in energy and were at least partly localised, our DFT code relaxed it in r²SCAN both without spin and as a triplet. For the charge of −1, where they lay 0.01 eV apart, the triplet was then relaxed in VASP too, and there it lies 1.01 eV lower than the closed shell once the spread carriers have moved with the band edges (0.56 eV lower before), and so takes its place. No state with opposed spins and no net moment was sought.", "At a charge of 0 the defect can capture a hole from the valence-band top, which frees 3.44 eV. The energy that the atoms then give to phonons is too sensitive to the small forces that were left on the initial structure, so it isn't given, and nor is what follows from it. Any error in HSE06's gap passes into these energies. The hole is taken from its band's edge, though by this method it first traps itself in this crystal, by 1.02 eV, which would lower the zero-phonon line by as much.", "At a charge of −1 the extra electrons spread widely from each of the search's usual starting structures that settled in PBEsol, whose conduction band lies too low. So three distorted starting structures were relaxed again at a k-point where that band lies 0.09 eV higher. None gave a settled structure with those electrons localised in the gap. The triplet at that charge comes from a separate test. A DX centre isn't ruled out.", "This method gives each carrier all of its band edge's move from r²SCAN to HSE06, or none of it, though a carrier may really take a part. Carriers in a wide orbital are given all of it, which raises the calculated state by 0.5 eV at a charge of −1, and may be too much. So the energy at a charge of −1 turns on that, and isn't settled. That leaves the list of stable charges and the level (0/−1) unsettled.", "At a charge of −1, but for the move of the conduction-band bottom to HSE06's, electrons are bound hardly more deeply than in the perfect crystal, if at all, and may lie on the host. So that charge isn't counted. Whether a charge more negative than 0 is stable isn't known, since that turns on an energy that this method can't give.", "These numbers aren't settled, and are only for information. The charges that came out stable are +1, 0 and −1. With the Fermi level at the valence-band top, the formation energy came out at 5.36 eV at a charge of −1. Counted from the valence-band top, the runs put the level (0/−1) at 4.59 eV.", "F₂ and O₂ are taken as no richer than at 1000 K and 1 bar, and all else is at 0 K. With the Fermi level less than 2.67 eV above the valence-band top its energy is below zero, so it would form until it had pushed the Fermi level back.", "Each charge's spin was chosen at a k-point that splits degenerate levels, and in PBEsol unless another came close there or a triplet was run as above, so a higher one may be the true one. Only the nearest neighbours are listed, so longer bonds may be left out. In such a compound of Nb, HSE06's gap may be too wide as well as too narrow, and the levels' depths err with it. The edges' error also passes into the formation energies of charged states, and of those with a shallow or localised carrier."], "on_the_method": {"known_error": "Twenty donors' levels were 0.15 eV from measured ones on average, but the seven deeper than 0.1 eV were 0.4 off and the worst 1.4; formation energies were 0.5 eV off for Schottky and Frenkel pairs, nearly all in halides, and a like calculation of neutral oxygen vacancies was 0.8 eV off."}}, "run_times": {"this_property": ["Our DFT code, r²SCAN single point (76 atoms, 12 k-points): 90 s on 4 vCPUs (Intel Xeon Platinum 8124M).", "Our DFT code, HSE06 single point with band energies (76 atoms, 4 k-points, bands at 3 k-points): 6.2 min on 32 vCPUs (Intel Xeon).", "Our DFT code, r²SCAN single point with band energies (76 atoms, 24 k-points, bands at 4 k-points): 94 s on 4 vCPUs (Intel Xeon 6975P-C).", "Our DFT code, r²SCAN DFPT Γ-point phonons, permittivity and Born charges with their ground state (76 atoms, 12 k-points, further k-points of its own for the field's response): 11 min on 16 vCPUs (Intel Xeon 6975P-C).", "pydefect, finite-size charge corrections, 16 runs: 2 to 3 s each on 4 vCPUs, summing to 37 s.", "Our DFT code, r²SCAN relaxation of a supercell's atoms, to compare its spins, 2 runs (76 atoms, 1 k-point): 90 s (4 steps) and 6.3 min (spin-polarised, 5 steps) on 4 vCPUs (Intel Xeon).", "Its runs, timed or not, include those on the perfect crystal, and any on an element, but not those behind its hull of competing phases."]}}